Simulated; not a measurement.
{"formula": "Tl3TmSb2Se6", "space_group": "C2/m", "property": "band gap", "method": {"name": "HSE06, without phonons or spin–orbit coupling, but for the values that name the coupling", "program": "our DFT code", "known_error": "In our tests on 56 compounds of Tl, Pb or Bi, HSE06 without spin–orbit coupling missed the measured gap by 0.5 eV on average, and was usually too wide."}, "notes": ["Real 4f levels can lie within the gap, and absorb light below it.", "In our tests on 16 gaps under 4 eV, HSE06 with the coupling was 0.2 eV narrower than measured on average, and it can be 1 eV narrower in an ionic crystal.", "Coordinates of k are in the reciprocal axes of the conventional cell.", "The remaining notes are on the crystal's structure and ground state.", "Tm is calculated as trivalent, with its 4f electrons held in the core, so their moment and levels are left out. Its PAW file is pslibrary's, regenerated with an added f projector that was set by agreement with VASP.", "Tm's empty 4f level may really lie below the conduction band, and narrow the gap.", "The ground state's values with spin–orbit coupling are our DFT code's without it, plus the changes that VASP finds in r²SCAN, since our DFT code can't add it with our PAW files that hold 4f electrons in the core."], "caution": "The crystal's structure or ground state is in some doubt; see the notes after the results.", "values": {"band_gap_eV": 1.06, "gap_type": "indirect", "valence_top_at": "zone-boundary point k = (0, 0, 0.5)", "conduction_bottom_at": "zone-boundary point k = (0, 1, 0)", "least_direct_gap_eV": 1.26, "least_direct_gap_at": "zone-boundary point k = (0, 1, 0)", "band_gap_with_spin_orbit_eV": 0.9, "least_direct_gap_with_spin_orbit_eV": 1.11}, "structure": {"cell": {"a": 7.169, "b": 12.42, "c": 7.945, "beta": 107.49}, "sites": [["Tl", "2a", 0, 0, 0], ["Tl", "4g", 0, 0.3336, 0], ["Tm", "2d", 0, 0.5, 0.5], ["Sb", "4h", 0, 0.1666, 0.5], ["Se", "4i", 0.2407, 0, 0.7072], ["Se", "8j", 0.2335, 0.3359, 0.7082]], "relaxed_in": "r²SCAN+rVV10", "starting_structure": "a calculated one from the Alexandria database"}, "ground_state": {"method": "r²SCAN+rVV10", "program": "our DFT code", "energy_above_hull_meV_per_atom": 4, "band_gap_eV": 0.83, "band_gap_with_spin_orbit_eV": 0.66, "magnetic_order_without_4f_moments": "none"}, "notes_on_the_results": {"notes": ["The gap with spin–orbit coupling is HSE06's, less the 0.16 eV that the coupling takes from the gap in VASP's r²SCAN on this structure. That is only an estimate, and may be too wide, since VASP's band edges weren't searched for. The least direct gap with it is estimated in the same way. The coupling can't be added in our DFT code, since our PAW files with 4f electrons in the core are only scalar-relativistic.", "The remaining notes are on the crystal's structure and ground state.", "The ground state's band edges weren't searched for again with spin–orbit coupling, so its gap with that may be too wide."]}, "run_times": {"this_property": ["Our DFT code, HSE06 single point with band energies (12 atoms, 48 k-points, bands at 5 k-points): 5.3 min on 16 vCPUs (Intel Xeon)."]}}